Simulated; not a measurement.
{"film": "amorphous Si₂N₂O", "gas": "HCl", "bond": "Si–N", "reaction": "Si–N + HCl → Si–Cl + H–N", "method": "Plane-wave PAW DFT in VASP 6.6.1, at Γ, in fixed periodic cells with one molecule and no spin. The learned potential PET-MAD, with D3(BJ), proposed paths from each bond's roomiest sides, chose the bonds that DFT repeats, and chose the optimiser's steps. r²SCAN+rVV10 converged every minimum and saddle on its own forces at 400 eV, and relaxed down both sides of each saddle. Vibrations, and the energies that an outcome or a doubt quotes, are also at those settings. The other energies are single points at those structures, at 600 eV and with harder PAW datasets for most non-metals, in r²SCAN+rVV10, r²SCAN, rev-vdW-DF2 and PBE0-D3(BJ), of which the last three may prefer other structures. The top and the products were also tried as a triplet and with opposed spins, in r²SCAN+rVV10.", "cells": "The film is modelled by 6 periodic cells, with no surface, which were chosen from 32 for a low energy, a wide gap and few dangling bonds. First the learned potential PET-MAD-S 1.6 quenched 1 from the melt at a median of about 60 K/ps, with springs to keep hot anions from pairing; learned NEP potentials quenched 5 from the melt at a median of about 4 K/ps and a chosen density, with springs against gas molecules, and the learned PET-MAD-S 1.6 annealed those. r²SCAN, in an earlier build of our DFT code, then aged each by keeping whichever of over 100 local disturbances lowered it, and r²SCAN+rVV10 relaxed it to zero stress. This record uses 3 of them, with their atoms relaxed again in VASP.", "atoms_in_a_cell": {"N": 44, "O": 22, "Si": 44}, "check_against_measurements": "These reactions missed our check against the literature, which is thin, and covers only H₂O and H₂ at Si–O, Ge–O, Si–Si and Si–N. With zero-point energies, r²SCAN+rVV10's lowest energies of reaction were 0.5 to 1.6 eV under four measured enthalpies, in silica, a sodium silicate and amorphous silicon, with one sign right. That mean error of 1.1 eV, or 530% of their size, misses both our first mark of 35% and the looser 0.3 eV that replaced it. Looking afterwards, we found each measured value between our lowest and typical ones, so these quickly made cells' most strained bonds are probably weaker than those that such measurements see. Only two of three measured orders were right, as H₂ came out harder to free from silicon than from its nitride. Two barriers met their mark of 25% on average, which says little: H₂'s release from silicon was 36% too high, and SiO₂'s typical barrier for H₂O matched a value that a model only extrapolates from the growth of cracks.", "known_errors": "In 14 such reactions of small molecules, all four functionals put the top too low against CCSD(T), by 0.16 to 0.23 eV on average (12 to 18%). So their agreement doesn't bound the error, and a rate may be 10³ to 10⁴ times too high at 25 °C, though tunnelling would raise the true one. Their energies of reaction were 0.03 to 0.05 eV off (4 to 8%). At 26 bonds in films, none of them a sulphide or selenide, our second DFT code agreed in r²SCAN+rVV10 to about 0.01 eV (1 to 2%). So did a 2×2×2 mesh, but for In₂O₃ and silicon's Si–Si, where it was 0.05 to 0.08 eV higher (3 to 13%). The search can miss the molecule's lowest pose near a bond, which leaves a barrier too low. The rest is by the learned potential. In a cell twice as wide, tops moved by 0.05 eV on average (3%) and products by 0.08 eV (13%), mostly down. The choice of random bonds leaves a typical value unsure by about 0.2 eV (11% of a top, and 27% of an energy of reaction), and a lowest value depends on these cells' few most strained bonds. In eight cases of silicon's compounds with no metal, a search with twice the effort moved no lowest or median top or energy of reaction by over 0.07 eV (7% of their mean size).", "definitions": "The molecule H–Y splits across one of the film's bonds M–X, to give M–Y and X–H. Here M is Si, X is N, and Y is the molecule's Cl. Energies over the free gas include the strain of making room in a cell of fixed volume, which a surface would spare, and which can outweigh the bonds' own energies in a dense film or for a large molecule. The molecule reacts alone, inside the film. A second molecule, a surface, a charge or a radical can lower the barrier greatly. Other reactions, as where H goes to an atom that isn't bonded to M, weren't searched, and may be easier or end lower. These products too may lie lower once they have moved further apart. The top is the path's highest saddle, and the barrier counts from the lowest minimum found before it, which is usually the intact molecule near the bond or bound to M. Its way through the film to that minimum isn't included, and may be the slower step. The potential also proposed other forms of the molecule and of the products near the path's two ends, and the ways between those and the path weren't followed. The energy of reaction is that of the products' lowest form found. Where the film relaxed lower once the gas was taken away, energies count from that. Rates are for one bond, by harmonic transition-state theory, with no tunnelling or back reaction. Only the molecule, M, X and X's own H vibrate, none more softly than 60 cm⁻¹. A prefactor goes with the barrier as given, and so holds the zero-point term. The rate at 1 bar is the rate once there times the chance that a molecule is there, in equilibrium with an ideal gas, and free energies have each gas at 1 bar. The film needn't last at these temperatures.", "search": "The cells have 396 such bonds. The potential searched 24 at random, and 24 more whose tops or products were their cell's lowest in a quicker look at the rest. At the random ones it found products that didn't last at 14, the molecule splitting at another bond first at 4, a saddle at 2, no path at 2 and other bonds reacting too or instead at 2. Those counts aren't DFT's.", "summary_eV": {"the lowest top over the free gas": {"r²SCAN+rVV10": 0.37, "r²SCAN": 0.75, "rev-vdW-DF2": 0.43, "PBE0-D3(BJ)": 0.34, "note": "Of the 6 bonds studied, the molecule splits at another bond first at 2. By the potential, the molecule splits at another bond first at 4 of 24 random bonds, so it may have easier ways to react. M and X stay bonded."}, "the barrier at the bond with the lowest top": {"r²SCAN+rVV10": 0.25, "r²SCAN": 0.25, "rev-vdW-DF2": 0.22, "PBE0-D3(BJ)": 0.29, "note": "Of the 6 bonds studied, the molecule splits at another bond first at 2. By the potential, the molecule splits at another bond first at 4 of 24 random bonds, so it may have easier ways to react. M and X stay bonded."}, "the lowest energy of reaction": {"r²SCAN+rVV10": -1.31, "r²SCAN": -0.96, "rev-vdW-DF2": -1.03, "PBE0-D3(BJ)": -1.46}, "a typical top over the free gas": {"note": "Of the 3 typical bonds studied, the molecule splits at another bond first at 2."}, "a typical barrier": {"note": "Of the 3 typical bonds studied, the molecule splits at another bond first at 2."}, "a typical energy of reaction": {"r²SCAN+rVV10": 1.18, "r²SCAN": 1.55, "rev-vdW-DF2": 1.14, "PBE0-D3(BJ)": 1.02, "note": "It's over 3 bonds. The potential found a path of this reaction's own at only 2 of 24 random bonds. M and X stay bonded at 2 of them."}}, "methods_agree_on": {"the sign of the lowest energy of reaction": true, "the sign of a typical energy of reaction": true, "the order of the bonds' tops": true, "the order of their energies of reaction": true}, "bonds": [{"cell": 1, "atoms_M_and_X": [89, 27], "chosen_for": "a low top", "no_result": "r²SCAN+rVV10 gave no result here. The products fell back."}, {"cell": 1, "atoms_M_and_X": [96, 40], "chosen_for": "being typical", "outcome": "The path has one saddle. The products' lowest form is 0.13 eV under the path's own end.", "over_the_free_gas_and_the_bare_film_eV": {"before the top": {"r²SCAN+rVV10": 2.31, "r²SCAN": 2.68, "rev-vdW-DF2": 2.29, "PBE0-D3(BJ)": 2.19}, "top": {"r²SCAN+rVV10": 2.91, "r²SCAN": 3.28, "rev-vdW-DF2": 2.89, "PBE0-D3(BJ)": 2.8}, "products": {"r²SCAN+rVV10": 1.35, "r²SCAN": 1.71, "rev-vdW-DF2": 1.43, "PBE0-D3(BJ)": 1.19}}, "barrier_eV": {"r²SCAN+rVV10": 0.6, "r²SCAN": 0.6, "rev-vdW-DF2": 0.6, "PBE0-D3(BJ)": 0.6}, "r²SCAN+rVV10": {"zero-point_energies_to_add_eV": {"before the top": 0.07, "top": 0.0, "products": 0.18}, "top's_imaginary_wavenumber_with_the_rest_of_the_film_held_per_cm": 737, "bare_film": {"M's_neighbours_Å": "O 1.67, N 1.76, N 1.76, N 1.76", "X's_neighbours_Å": "Si 1.75, Si 1.76, Si 1.85", "angles_at_X_from_M_degrees": [134, 139], "distances_Å": {"M–X": 1.76}, "Bader_charges": {"M": 3.11, "X": -2.26}, "gap_at_Γ_eV": {"r²SCAN+rVV10": 4.11, "PBE0-D3(BJ)": 5.91}}, "before the top": {"distances_Å": {"M–X": 1.84, "M–Y": 2.4, "Y–H": 1.54, "X–H": 2.66}, "Bader_charges": {"M": 3.08, "X": -2.23, "Y": -0.67, "H": 0.56}, "Y's_neighbours_Å": "H 1.54, Si 2.40", "gap_at_Γ_eV": {"r²SCAN+rVV10": 4.05, "PBE0-D3(BJ)": 5.82}}, "top": {"distances_Å": {"M–X": 1.91, "M–Y": 2.57, "Y–H": 1.46, "X–H": 1.47}, "Bader_charges": {"M": 3.07, "X": -2.12, "Y": -0.56, "H": 0.42}, "gap_at_Γ_eV": {"r²SCAN+rVV10": 3.99, "PBE0-D3(BJ)": 5.77}}, "products": {"distances_Å": {"M–X": 3.13, "M–Y": 2.08, "Y–H": 2.75, "X–H": 1.01}, "Bader_charges": {"M": 3.05, "X": -1.96, "Y": -0.76, "H": 0.42}, "Y's_neighbours_Å": "Si 2.08", "gap_at_Γ_eV": {"r²SCAN+rVV10": 4.1, "PBE0-D3(BJ)": 5.88}}, "atoms_about_M_at_the_top_Å": "Si(M) 0.00 0.00 0.00; O 1.13 -0.79 -0.95; N 1.08 -0.15 1.35; N -0.10 1.71 -0.43; N(X) -1.42 -1.26 0.23; H(H) -1.30 -1.01 -1.21; Si 2.12 -1.12 0.34; Cl(Y) -1.41 0.11 -2.15; Si -1.38 2.44 0.37; O -1.03 2.07 1.89; Si 0.43 2.38 -1.95; Si -3.16 -1.44 -0.21; Si -1.74 -2.76 1.38; O -0.69 -2.56 -2.75; O -1.62 -2.18 2.90; O -3.30 -1.72 -1.83; N -3.25 -2.94 0.63; Si -0.54 -1.73 -4.12; N -1.68 -0.61 -4.81", "rates": {"25 °C": {"log10_prefactor_per_s": 14.0, "log10_rate_once_there_per_s": 3.9, "log10_rate_at_1_bar_per_s": -44.1, "its_range_over_the_methods": [-50.3, -42.2], "free_energy_of_reaction_eV": 1.98}, "400 °C": {"log10_prefactor_per_s": 13.6, "log10_rate_once_there_per_s": 9.1, "log10_rate_at_1_bar_per_s": -16.8, "its_range_over_the_methods": [-19.6, -15.9], "free_energy_of_reaction_eV": 2.6}, "900 °C": {"log10_prefactor_per_s": 13.6, "log10_rate_once_there_per_s": 11.0, "log10_rate_at_1_bar_per_s": -7.4, "its_range_over_the_methods": [-9.0, -6.9], "free_energy_of_reaction_eV": 3.39}}}}, {"cell": 2, "atoms_M_and_X": [110, 25], "chosen_for": "being typical", "outcome": "By the potential, the molecule splits at another bond first, so only these products are given, as DFT relaxed them from the potential's. M and X stay bonded in the products.", "over_the_free_gas_and_the_bare_film_eV": {"products": {"r²SCAN+rVV10": 0.81, "r²SCAN": 1.19, "rev-vdW-DF2": 0.66, "PBE0-D3(BJ)": 0.72}}, "r²SCAN+rVV10": {"zero-point_energies_to_add_eV": {"products": 0.18}, "bare_film": {"M's_neighbours_Å": "N 1.67, N 1.70, N 1.71, N 1.75", "X's_neighbours_Å": "Si 1.70, Si 1.73, Si 1.77", "angles_at_X_from_M_degrees": [111, 116], "distances_Å": {"M–X": 1.7}, "Bader_charges": {"M": 3.12, "X": -2.32}, "gap_at_Γ_eV": {"r²SCAN+rVV10": 3.6, "PBE0-D3(BJ)": 5.38}}, "products": {"distances_Å": {"M–X": 1.87, "M–Y": 2.13, "Y–H": 3.62, "X–H": 1.03}, "Bader_charges": {"M": 3.1, "X": -2.0, "Y": -0.73, "H": 0.42}, "Y's_neighbours_Å": "Si 2.13", "gap_at_Γ_eV": {"r²SCAN+rVV10": 3.73, "PBE0-D3(BJ)": 5.5}}, "atoms_about_M_in_the_products_Å": "Si(M) 0.00 0.00 0.00; N -1.15 0.06 1.30; N -0.18 1.07 -1.37; N 1.31 1.13 0.54; N(X) -1.14 -1.31 -0.70; Cl(Y) 1.29 -1.66 0.33; H(H) -2.07 -0.85 -0.74; Si 1.28 1.94 -0.97; Si -1.19 -2.28 0.98; Si -1.01 -1.87 -2.35; Si -2.87 -0.22 1.66; O 0.35 -1.47 -3.07; N -2.96 -1.89 1.20; N -0.37 -2.90 2.45; N -0.96 -3.88 0.35; O -2.14 -1.10 -3.21; N -3.91 0.87 0.83; O 3.42 -1.82 -1.44; O -1.49 -3.41 -2.25; N -4.17 -1.80 -1.43; Si -4.01 -2.66 0.00; Si -3.68 -1.56 -2.99", "rates": {"25 °C": {"free_energy_of_reaction_eV": 1.44}, "400 °C": {"free_energy_of_reaction_eV": 2.05}, "900 °C": {"free_energy_of_reaction_eV": 2.84}}}}, {"cell": 3, "atoms_M_and_X": [93, 5], "chosen_for": "low products", "outcome": "The path has one saddle.", "over_the_free_gas_and_the_bare_film_eV": {"before the top": {"r²SCAN+rVV10": 0.12, "r²SCAN": 0.5, "rev-vdW-DF2": 0.22, "PBE0-D3(BJ)": 0.06}, "top": {"r²SCAN+rVV10": 1.53, "r²SCAN": 1.91, "rev-vdW-DF2": 1.48, "PBE0-D3(BJ)": 1.47}, "products": {"r²SCAN+rVV10": -1.31, "r²SCAN": -0.96, "rev-vdW-DF2": -1.03, "PBE0-D3(BJ)": -1.46}}, "barrier_eV": {"r²SCAN+rVV10": 1.4, "r²SCAN": 1.41, "rev-vdW-DF2": 1.26, "PBE0-D3(BJ)": 1.41}, "r²SCAN+rVV10": {"zero-point_energies_to_add_eV": {"before the top": 0.08, "top": 0.0, "products": 0.19}, "top's_imaginary_wavenumber_with_the_rest_of_the_film_held_per_cm": 868, "bare_film": {"M's_neighbours_Å": "O 1.61, N 1.73, N 1.74, N 1.87", "X's_neighbours_Å": "Si 1.71, Si 1.72, Si 1.87", "angles_at_X_from_M_degrees": [89, 153], "distances_Å": {"M–X": 1.87}, "Bader_charges": {"M": 3.1, "X": -2.27}, "gap_at_Γ_eV": {"r²SCAN+rVV10": 3.21, "PBE0-D3(BJ)": 4.96}}, "before the top": {"distances_Å": {"M–X": 1.88, "M–Y": 3.72, "Y–H": 1.29, "X–H": 3.75}, "Bader_charges": {"M": 3.1, "X": -2.27, "Y": -0.35, "H": 0.31}, "Y's_neighbours_Å": "H 1.29", "gap_at_Γ_eV": {"r²SCAN+rVV10": 3.21, "PBE0-D3(BJ)": 4.95}}, "top": {"distances_Å": {"M–X": 2.07, "M–Y": 2.48, "Y–H": 1.49, "X–H": 1.58}, "Bader_charges": {"M": 3.04, "X": -2.14, "Y": -0.52, "H": 0.38}, "gap_at_Γ_eV": {"r²SCAN+rVV10": 3.33, "PBE0-D3(BJ)": 5.06}}, "products": {"distances_Å": {"M–X": 3.1, "M–Y": 2.09, "Y–H": 3.29, "X–H": 1.01}, "Bader_charges": {"M": 3.09, "X": -2.01, "Y": -0.78, "H": 0.46}, "Y's_neighbours_Å": "Si 2.09", "gap_at_Γ_eV": {"r²SCAN+rVV10": 3.4, "PBE0-D3(BJ)": 5.14}}, "atoms_about_M_at_the_top_Å": "Si(M) 0.00 0.00 0.00; O 0.40 -1.06 -1.20; N 1.18 1.16 -0.60; N -0.84 0.73 1.36; N(X) -0.89 -1.66 0.86; H(H) -1.83 -1.07 -0.27; Cl(Y) -2.24 0.12 -1.06; Si -1.74 -0.64 1.93; O 2.55 -0.47 1.16; Si 2.79 0.85 0.11; Si -0.24 -2.10 -2.22; Si -0.46 -3.27 1.35; O -0.92 -3.28 -1.38; O -1.24 -1.29 -3.24; N -3.42 -0.77 1.54; O 1.11 -3.60 1.19; O -0.86 -3.32 2.91; Si -4.36 -1.85 0.51; N -4.26 -2.14 -1.22", "rates": {"25 °C": {"log10_prefactor_per_s": 13.8, "log10_rate_once_there_per_s": -10.0, "log10_rate_at_1_bar_per_s": -20.7, "its_range_over_the_methods": [-27.1, -19.6], "free_energy_of_reaction_eV": -0.67}, "400 °C": {"log10_prefactor_per_s": 13.1, "log10_rate_once_there_per_s": 2.6, "log10_rate_at_1_bar_per_s": -6.3, "its_range_over_the_methods": [-9.2, -5.9], "free_energy_of_reaction_eV": -0.06}, "900 °C": {"log10_prefactor_per_s": 12.9, "log10_rate_once_there_per_s": 6.9, "log10_rate_at_1_bar_per_s": -1.3, "its_range_over_the_methods": [-2.9, -1.0], "free_energy_of_reaction_eV": 0.73}}}}, {"cell": 3, "atoms_M_and_X": [93, 29], "chosen_for": "a low top", "outcome": "The path has one saddle. The barrier counts from another minimum of the molecule's, which lies 0.14 eV under the path's start. That minimum was found close by in another search, which may not be among these runs. With the rest of the film held, the reacting atoms have no unstable vibration at the top, so their softest stands in for it, and any rate is rougher. The products' lowest form is 0.78 eV under the path's own end. M and X stay bonded in the products.", "over_the_free_gas_and_the_bare_film_eV": {"before the top": {"r²SCAN+rVV10": 0.12, "r²SCAN": 0.5, "rev-vdW-DF2": 0.22, "PBE0-D3(BJ)": 0.06}, "top": {"r²SCAN+rVV10": 0.91, "r²SCAN": 1.29, "rev-vdW-DF2": 0.95, "PBE0-D3(BJ)": 0.81}, "products": {"r²SCAN+rVV10": -0.02, "r²SCAN": 0.35, "rev-vdW-DF2": 0.07, "PBE0-D3(BJ)": -0.17}}, "barrier_eV": {"r²SCAN+rVV10": 0.79, "r²SCAN": 0.79, "rev-vdW-DF2": 0.74, "PBE0-D3(BJ)": 0.76}, "r²SCAN+rVV10": {"zero-point_energies_to_add_eV": {"before the top": 0.08, "top": 0.08, "products": 0.17}, "bare_film": {"M's_neighbours_Å": "O 1.61, N 1.73, N 1.74, N 1.87", "X's_neighbours_Å": "Si 1.71, Si 1.73, Si 1.73", "angles_at_X_from_M_degrees": [93, 156], "distances_Å": {"M–X": 1.73}, "Bader_charges": {"M": 3.1, "X": -2.31}, "gap_at_Γ_eV": {"r²SCAN+rVV10": 3.21, "PBE0-D3(BJ)": 4.96}}, "before the top": {"distances_Å": {"M–X": 1.73, "M–Y": 3.72, "Y–H": 1.29, "X–H": 3.73}, "Bader_charges": {"M": 3.1, "X": -2.31, "Y": -0.35, "H": 0.31}, "Y's_neighbours_Å": "H 1.29", "gap_at_Γ_eV": {"r²SCAN+rVV10": 3.21, "PBE0-D3(BJ)": 4.95}}, "top": {"distances_Å": {"M–X": 1.9, "M–Y": 2.78, "Y–H": 1.73, "X–H": 1.12}, "Bader_charges": {"M": 3.06, "X": -2.13, "Y": -0.69, "H": 0.47}, "gap_at_Γ_eV": {"r²SCAN+rVV10": 3.22, "PBE0-D3(BJ)": 4.95}}, "products": {"distances_Å": {"M–X": 1.94, "M–Y": 2.13, "Y–H": 3.69, "X–H": 1.03}, "Bader_charges": {"M": 3.08, "X": -2.05, "Y": -0.78, "H": 0.48}, "Y's_neighbours_Å": "Si 2.13", "gap_at_Γ_eV": {"r²SCAN+rVV10": 3.33, "PBE0-D3(BJ)": 5.07}}, "atoms_about_M_at_the_top_Å": "Si(M) 0.00 0.00 0.00; O 0.27 -0.88 -1.33; N 1.15 1.23 -0.54; N -0.57 -1.41 1.03; N(X) -1.11 0.96 1.20; H(H) -1.81 1.06 0.33; Si -1.74 -0.54 1.91; Cl(Y) -2.45 0.53 -1.19; O 2.54 -0.34 1.20; Si 2.77 0.97 0.14; N -0.40 1.57 -3.09; Si -1.74 2.36 2.07; O -1.38 -1.17 -3.28; N -3.42 -0.65 1.54; O 0.21 1.52 3.61; N -2.42 3.45 0.92; N -2.91 1.52 3.06; Si -4.23 0.82 2.05", "rates": {"25 °C": {"log10_prefactor_per_s": 12.3, "log10_rate_once_there_per_s": -1.1, "log10_rate_at_1_bar_per_s": -11.8, "its_range_over_the_methods": [-18.1, -10.1], "free_energy_of_reaction_eV": 0.61}, "400 °C": {"log10_prefactor_per_s": 12.2, "log10_rate_once_there_per_s": 6.3, "log10_rate_at_1_bar_per_s": -2.6, "its_range_over_the_methods": [-5.4, -1.8], "free_energy_of_reaction_eV": 1.23}, "900 °C": {"log10_prefactor_per_s": 12.2, "log10_rate_once_there_per_s": 8.8, "log10_rate_at_1_bar_per_s": 0.6, "its_range_over_the_methods": [-1.0, 1.1], "free_energy_of_reaction_eV": 2.03}}}, "doubts": ["Some of these results are doubtful; see the notes after them."], "notes_on_the_results": {"doubts": ["The path's own end is only 0.15 eV under its top, so the way on to the products' lowest form may pass higher."]}}, {"cell": 3, "atoms_M_and_X": [95, 40], "chosen_for": "a low top", "outcome": "The path has 2 saddles. The barrier counts from another minimum of the molecule's, which lies 0.14 eV under the path's start. That minimum was found close by in another search, which may not be among these runs. M and X stay bonded in the products.", "over_the_free_gas_and_the_bare_film_eV": {"before the top": {"r²SCAN+rVV10": 0.12, "r²SCAN": 0.5, "rev-vdW-DF2": 0.22, "PBE0-D3(BJ)": 0.06}, "top": {"r²SCAN+rVV10": 0.37, "r²SCAN": 0.75, "rev-vdW-DF2": 0.43, "PBE0-D3(BJ)": 0.34}, "products": {"r²SCAN+rVV10": 0.11, "r²SCAN": 0.49, "rev-vdW-DF2": 0.13, "PBE0-D3(BJ)": 0.03}}, "barrier_eV": {"r²SCAN+rVV10": 0.25, "r²SCAN": 0.25, "rev-vdW-DF2": 0.22, "PBE0-D3(BJ)": 0.29}, "r²SCAN+rVV10": {"zero-point_energies_to_add_eV": {"before the top": 0.08, "top": 0.0, "products": 0.16}, "top's_imaginary_wavenumber_with_the_rest_of_the_film_held_per_cm": 614, "each_step's_start,_saddle_and_end_over_the_path's_start,_at_the_search's_settings,_eV": [[0.0, 0.11, -0.15], [-0.15, 0.09, -0.14]], "bare_film": {"M's_neighbours_Å": "O 1.62, N 1.71, N 1.72, N 1.75", "X's_neighbours_Å": "Si 1.72, Si 1.77, Si 1.78", "angles_at_X_from_M_degrees": [87, 122], "distances_Å": {"M–X": 1.72}, "Bader_charges": {"M": 3.13, "X": -2.29}, "gap_at_Γ_eV": {"r²SCAN+rVV10": 3.21, "PBE0-D3(BJ)": 4.96}}, "before the top": {"distances_Å": {"M–X": 1.71, "M–Y": 3.27, "Y–H": 1.29, "X–H": 3.54}, "Bader_charges": {"M": 3.13, "X": -2.29, "Y": -0.35, "H": 0.31}, "Y's_neighbours_Å": "H 1.29", "gap_at_Γ_eV": {"r²SCAN+rVV10": 3.21, "PBE0-D3(BJ)": 4.95}}, "top": {"distances_Å": {"M–X": 1.76, "M–Y": 3.2, "Y–H": 1.53, "X–H": 1.35}, "Bader_charges": {"M": 3.13, "X": -2.17, "Y": -0.61, "H": 0.43}, "gap_at_Γ_eV": {"r²SCAN+rVV10": 3.23, "PBE0-D3(BJ)": 4.96}}, "products": {"distances_Å": {"M–X": 1.85, "M–Y": 2.25, "Y–H": 2.27, "X–H": 1.03}, "Bader_charges": {"M": 3.09, "X": -2.0, "Y": -0.75, "H": 0.44}, "Y's_neighbours_Å": "Si 2.25", "gap_at_Γ_eV": {"r²SCAN+rVV10": 3.23, "PBE0-D3(BJ)": 4.97}}, "atoms_about_M_at_the_top_Å": "Si(M) 0.00 0.00 0.00; O -0.43 -1.39 0.70; N 1.31 -0.40 -0.99; N -0.95 1.04 -1.03; N(X) 0.47 1.33 1.04; H(H) -0.53 1.09 1.91; Si -0.16 2.42 -0.29; Si 0.53 -2.11 1.82; Si 1.91 -1.99 -0.67; Si 1.18 -0.04 -2.64; O 0.92 -0.88 2.73; Si 2.14 1.40 1.81; Cl(Y) -1.73 0.48 2.65; O 3.22 0.49 0.98; N 1.21 3.01 -1.21; N -1.34 3.56 0.24; N 2.44 3.11 1.46; N -2.96 3.06 2.56", "rates": {"25 °C": {"log10_prefactor_per_s": 14.0, "log10_rate_once_there_per_s": 9.8, "log10_rate_at_1_bar_per_s": -0.9, "its_range_over_the_methods": [-7.3, -0.5], "free_energy_of_reaction_eV": 0.72}, "400 °C": {"log10_prefactor_per_s": 13.3, "log10_rate_once_there_per_s": 11.4, "log10_rate_at_1_bar_per_s": 2.5, "its_range_over_the_methods": [-0.4, 2.7], "free_energy_of_reaction_eV": 1.32}, "900 °C": {"log10_prefactor_per_s": 13.1, "log10_rate_once_there_per_s": 12.0, "log10_rate_at_1_bar_per_s": 3.8, "its_range_over_the_methods": [2.2, 3.9], "free_energy_of_reaction_eV": 2.09}}}}, {"cell": 3, "atoms_M_and_X": [109, 37], "chosen_for": "being typical", "outcome": "By the potential, the molecule splits at another bond first, so only these products are given, as DFT relaxed them from the potential's. M and X stay bonded in the products.", "over_the_free_gas_and_the_bare_film_eV": {"products": {"r²SCAN+rVV10": 1.36, "r²SCAN": 1.75, "rev-vdW-DF2": 1.33, "PBE0-D3(BJ)": 1.17}}, "r²SCAN+rVV10": {"zero-point_energies_to_add_eV": {"products": 0.17}, "bare_film": {"M's_neighbours_Å": "N 1.72, N 1.75, N 1.75, N 1.76", "X's_neighbours_Å": "Si 1.72, Si 1.72, Si 1.76", "angles_at_X_from_M_degrees": [118, 128], "distances_Å": {"M–X": 1.72}, "Bader_charges": {"M": 3.1, "X": -2.32}, "gap_at_Γ_eV": {"r²SCAN+rVV10": 3.21, "PBE0-D3(BJ)": 4.96}}, "products": {"distances_Å": {"M–X": 1.91, "M–Y": 2.23, "Y–H": 3.86, "X–H": 1.04}, "Bader_charges": {"M": 3.06, "X": -2.04, "Y": -0.78, "H": 0.48}, "Y's_neighbours_Å": "Si 2.23", "other_bonds_changed": {"made": {"N–Si": 1}}, "gap_at_Γ_eV": {"r²SCAN+rVV10": 3.33, "PBE0-D3(BJ)": 5.09}}, "atoms_about_M_in_the_products_Å": "Si(M) 0.00 0.00 0.00; N -0.12 -0.91 1.49; N -1.18 1.19 -0.64; N -0.68 -1.15 -1.26; N(X) 1.69 -0.03 -0.89; Cl(Y) 0.62 1.76 1.22; H(H) 1.44 -0.57 -1.74; Si -2.04 -0.32 -1.97; Si 0.61 -0.34 3.04; Si 2.18 1.60 -1.64; Si -0.23 -2.81 -1.48; Si 3.15 -0.85 -0.18; N 0.79 1.92 -2.55; N 3.25 -0.72 1.51; O 1.83 0.69 3.35; N 2.79 2.70 -0.51; N 1.29 -3.06 -2.43; N 3.46 -2.44 -0.71; O 4.25 0.33 -0.49; O 1.71 -0.81 -3.90; N 3.36 1.30 -2.88", "rates": {"25 °C": {"free_energy_of_reaction_eV": 1.99}, "400 °C": {"free_energy_of_reaction_eV": 2.6}, "900 °C": {"free_energy_of_reaction_eV": 3.41}}}}], "run_times": ["r²SCAN+rVV10 relaxation of the film alone, in VASP, 3 runs (110 atoms): 224 to 251 s each on 16 vCPUs (AMD EPYC, Intel Xeon).", "a search for the reaction's paths with the learned potential PET-MAD and D3(BJ), 2 runs (112 atoms): 21,137 to 29,484 s each on 8 vCPUs (Intel Xeon).", "a search for the reaction's paths with the learned potential PET-MAD and D3(BJ), with no result as it passed its time limit: 36,004 s on 8 vCPUs (Intel Xeon).", "a search for the reaction's paths with the learned potential PET-MAD and D3(BJ) (112 atoms): 5,660 s on 16 vCPUs (AMD EPYC).", "r²SCAN+rVV10 search for the saddle and its two sides, in VASP, with the learned potential PET-MAD choosing the steps, 5 runs (112 atoms): 1,148 to 7,265 s each on 16 vCPUs (AMD EPYC, Intel Xeon).", "r²SCAN+rVV10 relaxation of the products, in VASP, with the learned potential PET-MAD choosing the steps, 7 runs (112 atoms): 150 to 370 s each on 16 vCPUs (AMD EPYC, Intel Xeon).", "single points in r²SCAN+rVV10, then rev-vdW-DF2, then r²SCAN, then PBE0-D3(BJ), in VASP, 16 runs (2 to 112 atoms): 176 to 1,472 s each on 16 vCPUs (AMD EPYC, Intel Xeon).", "r²SCAN+rVV10 vibrations of the reacting atoms, by finite differences, in VASP, 20 runs (110 to 112 atoms): 478 to 1,888 s each on 16 vCPUs (AMD EPYC, Intel Xeon).", "r²SCAN+rVV10 single points with no spin, opposed spins and as a triplet, in VASP, 10 runs (112 atoms): 313 to 819 s each on 16 vCPUs (AMD EPYC).", "r²SCAN+rVV10 relaxation of the film once the gas is taken out, in VASP, with the learned potential PET-MAD choosing the steps, 6 runs (110 atoms): 195 to 647 s each on 16 vCPUs (AMD EPYC, Intel Xeon).", "r²SCAN+rVV10 relaxation and vibrations of the free gas, in VASP (2 atoms): 303 s on 16 vCPUs (Intel Xeon)."]}